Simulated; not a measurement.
{"formula": "CaGdCuTeSe2", "space_group": "Cmcm", "property": "magnetic ground state among collinear orders", "method": {"name": "r²SCAN+rVV10", "program": "dft", "known_error": "On compounds whose moments are Gd's in our tests, it told rightly whether a magnet has a net moment or is an antiferromagnet in 74 of 88, and gave a net moment to 14 of the 68 antiferromagnets. Its competing phases and elements may have used any of our builds. Put on one zero, their energies agreed within 0.13 meV per atom in nine of ten, but about one magnetic run in fifty ended in another state."}, "notes": ["The moments are spins alone, and a site's is that within a sphere whose radius is about 0.4 of its atom's shortest bond.", "The values with spin–orbit coupling rest on a further run, with no atom moved and the spins started along c. All the others leave it out.", "Without spin–orbit coupling, a narrow gap in r²SCAN+rVV10 of a compound of Sb, Te, Hg or Tl can be too wide as well as too narrow."], "caution": "Some of these results are doubtful; see the notes after them.", "values": {"magnetic_order": "antiferromagnetic", "kind_of_order_is_decided_in_this_method": false, "net_moment_μB_per_formula_unit": 0.0, "site_moments_μB": {"Gd": [6.99, -6.99]}, "with_spin_orbit": {"sizes_of_spin_moments_μB": {"Gd": 6.96}}, "without_it_on_the_same_k_points": {"sizes_of_spin_moments_μB": {"Gd": 6.99}}, "list_of_orders": [{"order": "spins opposed in none of the Gd–Gd pairs at 4.05 Å, all at 5.58 Å and all at 7.08 Å", "energy_meV_per_magnetic_atom": -0.3}, {"order": "the ground state's order (spins opposed in none of the Gd–Gd pairs at 4.05 Å, all at 5.58 Å and none at 7.08 Å)", "energy_meV_per_magnetic_atom": -0.3}, {"order": "spins opposed in all of the Gd–Gd pairs at 4.05 Å, none at 5.58 Å and half at 7.08 Å", "energy_meV_per_magnetic_atom": -0.3}, {"order": "spins opposed in all of the Gd–Gd pairs at 4.05 Å, half at 5.58 Å and half at 7.08 Å", "energy_meV_per_magnetic_atom": -0.3}, {"order": "parallel spins", "energy_meV_per_magnetic_atom": 0}]}, "structure": {"cell": {"a": 4.055, "b": 13.561, "c": 11.159}, "sites": [["Ca", "4c", 0, 0.2192, 0.25], ["Gd", "4a", 0, 0, 0], ["Cu", "4c", 0, 0.5238, 0.25], ["Te", "4c", 0, 0.9014, 0.25], ["Se", "8f", 0, 0.3642, 0.5788]], "relaxed_in": "r²SCAN+rVV10", "starting_structure": "a calculated one from the Open Quantum Materials Database"}, "ground_state": {"method": "r²SCAN+rVV10", "program": "dft", "energy_above_hull_meV_per_atom": 47}, "notes_on_the_results": {"notes": ["By their coarse meshes of k-points, the list's energies can be several meV off.", "The lowest orders that were compared lie within 1 meV per magnetic atom of each other, so in this method the crystal would order only below about 10 K, if at all, unless other pairs of spins couple more strongly.", "The magnetic order is undecided, since the lowest states are too close to rank with confidence. One of them has a net moment of 7.0 μB per formula unit, and the values are for another. Spins are parallel out to 4.05 Å, and opposed in all of the Gd–Gd pairs at 5.58 Å and in all at 6.90 Å. The spins form alternating (001) layers, 5.6 Å apart.", "This is the lowest state found from nine collinear starts. The list's distances and energies, per Gd, are from rougher runs with fewer k-points, on the structure relaxed from parallel spins. With the full k-points, and relaxed only where that promised a gain, this state lies 0.3 meV per Gd below parallel spins. Relaxing this order promised next to no gain, so its structure is the one to which the parallel start relaxed. The gap depends on the order: in r²SCAN+rVV10 and on the same k-points, another state, with a net moment of 7.0 μB per formula unit, has a gap that is 0.17 eV narrower. In the rougher runs, an opposed order at −0.2 meV per Gd has a gap in r²SCAN+rVV10 that is 0.24 eV wider than parallel spins'. The list leaves out further states, from −0.3 up."]}}